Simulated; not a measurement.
{"formula": "Rh4Ge3Si", "space_group": "Pm", "property": "Bader charges", "method": {"name": "r²SCAN, with Bader's analysis of the density", "program": "our DFT code", "known_error": "In our tests on over 100 crystals, our DFT code's and VASP's mean charges of an element differed by 0.01 e in the median, and by about 0.3 e at most, in perchlorates, where our DFT code's match a calculation with all the electrons."}, "notes": ["Sites are numbered by element in the order of the structure's list, and are given only where an element's atoms differ by 0.05 e or more.", "A Bader charge is not an oxidation state: in a salt it's usually smaller, and in an alloy it also counts how the atoms share the space.", "Our own script averages the atoms' charges, and gives any maximum of the density on a bond between two like atoms of a non-metal or metalloid to those atoms.", "Electrons between the atoms, as in an electride, count as an atom's unless the density has a maximum there."], "values": {"mean_charges_e": {"Rh": -0.5, "Ge": 0.41, "Si": 0.8}, "charges_of_unlike_sites_e": {"Rh1": -0.59, "Rh2": -0.48, "Rh3": -0.48, "Rh4": -0.47, "Ge1": 0.41, "Ge2": 0.44, "Ge3": 0.37}, "mean_basin_volumes_Å3": {"Rh": 16.5, "Ge": 13.4, "Si": 11.3}}, "structure": {"cell": {"a": 5.638, "b": 3.245, "c": 6.436, "beta": 89.89}, "sites": [["Rh", "1a", 0, 0, 0], ["Rh", "1a", 0.4904, 0, 0.0902], ["Rh", "1b", 0.0046, 0.5, 0.583], ["Rh", "1b", 0.4986, 0.5, 0.4854], ["Ge", "1a", 0.3092, 0, 0.7262], ["Ge", "1a", 0.811, 0, 0.3508], ["Ge", "1b", 0.6908, 0.5, 0.8515], ["Si", "1b", 0.19, 0.5, 0.226]], "relaxed_in": "r²SCAN", "starting_structure": "a calculated one from the Open Quantum Materials Database"}, "ground_state": {"method": "r²SCAN", "program": "our DFT code", "energy_above_hull_meV_per_atom": 10, "magnetic_order": "none"}, "run_times": {"this_property": ["Our DFT code, r²SCAN single point with Bader charges (8 atoms, 720 k-points): 29 s on 16 vCPUs (Intel Xeon)."]}}